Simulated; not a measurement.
{"formula": "Ge2OF5", "space_group": "C2/m", "property": "band gap under pressure", "method": {"name": "r²SCAN, from cells of slightly less and more volume with the shape and atoms relaxed, at 0 K", "program": "dft", "known_error": "In our tests of r²SCAN on nine mostly stiff crystals without moments, the gap's dE/d ln V was on average 1.0 eV from the measured one and its dE/dP 7 meV per GPa, though a soft crystal's error per GPa can be many times that."}, "notes": ["The remaining notes are on the crystal's structure and ground state.", "The gap of a halide in r²SCAN is typically 25 to 35% too narrow, by our tests."], "caution": "Some of these results are doubtful; see the notes after them.", "values": {"gap_slope_with_pressure_meV_per_GPa": -25.1, "gap_slope_with_log_volume_eV": 1.97, "least_direct_gap_slope_with_log_volume_eV": null, "hydrostatic_bulk_modulus_GPa": 78.4}, "structure": {"cell": {"a": 8.509, "b": 6.208, "c": 7.698, "beta": 116.32}, "sites": [["Ge", "2a", 0, 0, 0], ["Ge", "2c", 0, 0, 0.5], ["Ge", "4i", 0.4726, 0, 0.1728], ["O", "4g", 0, 0.3064, 0], ["F", "4i", 0.1076, 0, 0.2548], ["F", "4i", 0.2173, 0, 0.9933], ["F", "4i", 0.3032, 0, 0.6531], ["F", "8j", 0.0838, 0.2977, 0.7024]], "relaxed_in": "r²SCAN", "starting_structure": "a guess, made by putting other elements into another crystal's structure, and relaxing or resizing it with learned potentials"}, "ground_state": {"method": "r²SCAN", "program": "dft", "energy_above_hull_meV_per_atom": 0, "band_gap_eV": 4.25, "magnetic_order": "none"}, "notes_on_the_results": {"notes": ["With 2% less and more volume (steps of 0.02 in ln V), and the shape and atoms relaxed, the pressure changes by +1.66 and −1.48 GPa, which is a bulk modulus of 78.4 GPa. Each 1% of volume changes a by 0.32%, b by 0.23% and c by 0.59%, and the angles too.", "The r²SCAN gap changes by −41 meV when squeezed and by +38 meV when stretched, so dE/d ln V is 1.97 eV and dE/dP is −25.1 meV per GPa.", "The least direct gap changes by −20 meV when squeezed and by −131 meV when stretched. Those make no single slope. The squeezed side alone gives a dE/d ln V of 0.98 eV and the stretched side −6.56, and neither counts as a result."]}, "run_times": {"this_property": ["r²SCAN relaxation in a fixed cell, 9 runs (16 atoms, 245 k-points): from 11 s (1 step) to 21 s (4 steps) on 16 vCPUs (AMD EPYC), summing to 2.5 min.", "r²SCAN single point with band energies, 3 runs (16 atoms, 63 k-points): from 13 s (bands at 45 k-points) to 14 s (bands at 54 k-points) on 4 vCPUs (AMD EPYC), summing to 41 s.", "Together these used 43 vCPU-minutes."]}}